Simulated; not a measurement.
{"formula": "Ca6MgIn3", "space_group": "P2_1/m", "property": "orbital make-up of the electronic states", "method": {"name": "r²SCAN, with Löwdin's projections of the states", "program": "our DFT code", "known_error": "In our tests on 61 crystals, our DFT code and VASP agreed within 0.05 eV on a centre and 1 point on a share nine times in ten, but another choice of orbitals often changes a share by 10 to 60% of itself, and typically moves a centre by 0.1 eV, or by 0.3 for an early metal's d and 0.7 for a metal's p."}, "notes": ["Our DFT code projects the states on free atoms' orbitals, made orthogonal by Löwdin's method, and our own script averages over energy, so counts and shares are approximate.", "A shell's centre is the mean energy of the middle 80% of its filled states, over all its element's atoms, and its marks are the means around their 10% and 90% points. Its count includes its share of the bonds, so a formally empty shell has one too.", "Energies are from the Fermi level, and states are counted down to −17 eV. A shell may have gaps between its marks, so its centre is a mean and needn't be a level. Weight in a distant band can pull a mark far out, and the centre too.", "Densities of states are of both spins, and are converged to about 5%, except beside narrow peaks and in dips. Those at the Fermi level are averaged over about 0.1 eV, so beside a steep edge they take in its tail.", "The rest of the states lies in shells that aren't named, such as most elements' outer s, or in no orbital, as between the atoms. Most metals' empty p shells aren't projected on, so their neighbours' counts and shares take in part of that weight.", "The empty d shell of Ca is projected on for the shares, and not for the counts.", "The d shell of Ca is wide enough to take in part of the neighbours' states, so its weight at the Fermi level can be too high.", "These states are calculated without spin–orbit coupling, which would split In 5p."], "values": {"filled_shells": {"In 5s": {"electrons_per_atom": 1.6, "centre_eV": -5.24, "lower_mark_eV": -6.6, "upper_mark_eV": -2.4}, "In 5p": {"electrons_per_atom": 3.2, "centre_eV": -1.42, "lower_mark_eV": -3.5, "upper_mark_eV": -0.4}}, "states_at_the_fermi_level_per_eV_per_atom": 0.41, "mean_states_per_eV_per_atom_in_ranges_from_the_fermi_level": {"−1.5 to 0 eV": 0.63, "−0.3 to 0 eV": 0.46, "0 to 0.3 eV": 0.51, "0 to 1.5 eV": 0.7}, "shares_at_the_fermi_level_percent": {"Ca 3d": 53, "In 5p": 23, "In 5s": 2, "the rest": 22}, "states_at_the_fermi_level_per_eV_per_atom_of_its_element": {"Ca 3d": 0.36, "In 5s": 0.026, "In 5p": 0.31}}, "structure": {"cell": {"a": 9.583, "b": 5.53, "c": 12.276, "beta": 109.83}, "sites": [["Ca", "2e", 0.0334, 0.25, 0.4194], ["Ca", "2e", 0.2411, 0.25, 0.0018], ["Ca", "2e", 0.3596, 0.25, 0.3367], ["Ca", "2e", 0.3988, 0.25, 0.6267], ["Ca", "2e", 0.669, 0.25, 0.2031], ["Ca", "2e", 0.8444, 0.25, 0.8266], ["Mg", "2e", 0.5418, 0.25, 0.9153], ["In", "2e", 0.11, 0.25, 0.7186], ["In", "2e", 0.7312, 0.25, 0.5252], ["In", "2e", 0.9619, 0.25, 0.1249]], "relaxed_in": "r²SCAN", "starting_structure": "a calculated one from the Alexandria database"}, "ground_state": {"method": "r²SCAN", "program": "our DFT code", "energy_above_hull_meV_per_atom": 52, "magnetic_order": "none"}, "notes_on_the_results": {"notes": ["Within 1.5 eV of the Fermi level the density of states, per eV and atom and averaged over about 0.1 eV, is highest (1.05) at +1.30 eV. Within 1.5 eV of the Fermi level it is lowest (0.41) at the Fermi level."]}, "run_times": {"this_property": ["Our DFT code, r²SCAN single point with density of states, 2 runs (20 atoms, 84 k-points, 576-point k-mesh for the density of states): 71 to 86 s each on 16 vCPUs (AMD EPYC).", "Of these, the runs added for the analysis of the shells (methods run: r²SCAN) used 19 vCPU-minutes.", "Of these, the runs added for the analysis of the Fermi level (methods run: r²SCAN) used 23 vCPU-minutes.", "A calculation may also rest on runs that weren't added for it."]}}